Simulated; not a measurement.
{"formula": "PbInF4", "space_group": "P-1", "property": "band gap", "method": {"name": "HSE06, without phonons or spin–orbit coupling, but for the values that name the coupling", "program": "dft", "known_error": "In our tests on ten halides of Tl or Pb, HSE06 without spin–orbit coupling missed the measured gap by 0.3 eV on average, either way."}, "notes": ["HSE06's band edges were sought on its k-mesh, at points where the ground state's bands lie at or near their edges, and where its own levels pointed to a narrower gap. So a place that symmetry doesn't fix is usually taken from those bands, and is only rough.", "The change that spin–orbit coupling makes to the gap is from HSE06 made self-consistent with it.", "In our tests on five halides of Tl or Pb, HSE06's gap with the coupling was 0.4 to 1.0 eV narrower than the measured one.", "Coordinates of k are in the reciprocal axes of the conventional cell."], "structure": {"cell": {"a": 5.661, "b": 5.748, "c": 7.29, "alpha": 111.31, "beta": 108.65, "gamma": 94.26}, "sites": [["Pb", "2i", 0.2465, 0.7847, 0.5238], ["In", "1a", 0, 0, 0], ["In", "1e", 0.5, 0.5, 0], ["F", "2i", 0.0382, 0.0998, 0.7567], ["F", "2i", 0.0478, 0.6465, 0.8205], ["F", "2i", 0.3917, 0.1312, 0.163], ["F", "2i", 0.4211, 0.2088, 0.5999]], "relaxed_in": "r²SCAN", "starting_structure": "a calculated one from the Alexandria database"}, "values": {"band_gap_eV": 3.72, "gap_type": "indirect", "valence_top_at": "zone-boundary point k = (0.5, 0.5, −0.5)", "conduction_bottom_at": "near k = (−0.5, 0.44, 0.26)", "least_direct_gap_eV": 3.75, "least_direct_gap_at": "near k = (−0.5, 0.44, 0.28)", "band_gap_with_spin_orbit_eV": 3.45, "gap_type_with_spin_orbit": "indirect, but nearly direct", "least_direct_gap_with_spin_orbit_eV": 3.48}, "ground_state": {"method": "r²SCAN", "program": "dft", "energy_above_hull_meV_per_atom": 63, "band_gap_eV": 3.07, "band_gap_with_spin_orbit_eV": 2.8, "magnetic_order": "none"}, "notes_on_the_results": {"notes": ["At their nearest, the two edges' k-points lie 0.28 Å⁻¹ apart."]}, "run_times": {"this_property": ["HSE06 single point with band energies, 2 runs (12 atoms): 11 s (3×3×3 k-mesh, bands at 3 k-points) and 31 s (36 k-points, bands at 8 k-points) on 16 vCPUs (Intel Xeon).", "HSE06+SOC single point with band energies (12 atoms, 3×3×3 k-mesh, bands at 3 k-points): 2.6 min on 16 vCPUs (Intel Xeon).", "Together these used 53 vCPU-minutes."]}}